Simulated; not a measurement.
{"material": "amorphous SiO₂/largely crystalline HfO₂ with an oxide layer of Th", "family": "dipole layers between amorphous silica and largely crystalline hafnia", "design": {"dopant": "Th", "codopant": null, "share": 50}, "added_cations_1e14_per_cm2": {"Th": 7.26}, "method": "Learned potentials made this structure. NEP89 quenched the two films, and PET-MAD relaxed them, and then, with every mass set to 25 u, melted the middle of the stack at 5000 K, held it at 3200 K for 4.5 ps, cooled it to 1400 K in 9 ps and then to 100 K, and relaxed it. r²SCAN at 500 eV (PAW, Γ point, dipole correction) then relaxed it for up to 12 steps, towards 0.12 eV/Å. Atoms tagged 0 stayed where the potentials put them, and those tagged 2 moved as one body. The undoped stacks' and crystalline oxides' values were calculated beforehand in the DFT code, with the same PAW files. A threshold shift is the vacuum step of a blank, which is the same stack with a layer of HfO₂, less this stack's.", "check_against_measurements": "This method missed its check: for six elements, differences between mean shifts were 0.32 V off, where 0.25 was allowed and predicting no change gives 0.44. That supports a large change's direction, and not its size. The other quantities are unchecked. No measured shift was compared for Th.", "limits": "There is no silicon channel, gate metal or fixed charge, and the layer was put at the interface by hand. The potentials have no explicit long-range electrostatics. PET-MAD's energies favour large dipoles more than r²SCAN's do, so it probably exaggerates differences between layers. The slab's free faces can set its gap. The melt's height is fixed by an assumed volume for each oxide, which the added thickness mostly repeats.", "note": "This is one small glass. Its step scatters from glass to glass by 0.6 to 1.2 V, depending on the layer, so only the mean of many is a prediction. A state's shares are as the DFT code divides it among the atoms, and another division would give other shares.", "zero_of_the_shifts": "The blank only adds HfO₂ to HfO₂, which should shift nothing, yet its vacuum step lies 0.26 ± 0.05 V from that of the stack with no layer, for an unknown cause. So the zero of these shifts is unsure by about that much, and those from the blank were mostly more negative than the measured ones.", "threshold_shift_of_all_cells_V": {"mean": -0.469, "standard_error": 0.066, "cells": 127, "mean_from_the_stack_with_no_layer": -0.197}, "r2SCAN": {"vacuum_step_hafnia_less_silica_eV": -0.166, "slab_gap_eV": 3.691, "highest_filled_state_shares": {"Si": 0.0, "O": 0.95, "Hf": 0.05, "Th": 0.0}, "lowest_empty_state_shares": {"Si": 0.01, "O": 0.15, "Hf": 0.0, "Th": 0.84}, "threshold_shift_V": -0.796, "largest_force_left_eV_per_angstrom": 0.292, "dopants": {"Th": {"effective_coordination_number": 5.03, "oxygen_bond_angstrom": 2.307, "share_of_its_oxygens_on_Si": 0.59, "share_of_its_oxygens_on_Hf": 0.34}}, "Si_O_Si_bridges": 38, "oxygens_on_one_Si": 20, "O_O_bonds": 0}, "structure_from_the_learned_potentials": {"cell_angstrom": [10.5, 10.5, 30.0], "elements": "Si O Si O O Si Si O Si O O O O Si O Si O O O O Si O Si O O Si Si Si O O O O Si O O Si O O O Si O O O Si O Si O O O O O O O Si Si O O O O O O O Si Si Si O Si O O Si O O Hf Hf Hf Hf Hf O O O Hf Hf O Hf Hf O O O O O O Hf O O O O O O Hf Hf O Hf O O O O O O Hf O O O Hf O Hf O Hf Hf O O O O O Hf O Hf O O O O O Hf Hf O Hf Hf O O O O O O O O Th Th O O O Th Th O Th O Th O O Th O O O O O O O Th O O", "tags": "111100101001000000000101111000010101001010100010101100110001111111110011222122222111221121121212111112121112121222121121221212121221122121112122111111111111111111111111", "positions_angstrom": [[6.915, 4.725, 9.129], [8.118, 0.84, 13.106], [2.648, 1.58, 10.879], [2.966, 3.203, 14.551], [0.617, 8.298, 5.839], [5.634, 7.336, 8.52], [5.866, 6.87, 15.262], [6.863, 6.361, 8.969], [2.836, 2.672, 16.116], [8.092, 10.269, 7.915], [0.619, 5.64, 5.975], [4.869, 7.71, 9.885], [3.835, 1.949, 5.349], [0.667, 4.243, 6.805], [4.625, 6.351, 7.694], [8.202, 0.136, 6.321], [4.425, 3.103, 7.59], [7.179, 9.641, 5.509], [0.771, 4.534, 8.403], [8.822, 2.155, 8.55], [4.677, 1.736, 8.429], [5.537, 4.016, 9.716], [8.435, 2.931, 7.183], [2.48, 8.882, 9.751], [5.601, 5.322, 15.648], [0.948, 7.468, 13.753], [6.223, 3.735, 11.218], [1.352, 7.004, 6.435], [7.817, 1.752, 6.198], [5.42, 7.312, 5.347], [9.778, 3.491, 6.483], [10.41, 9.015, 10.281], [3.579, 0.453, 5.992], [8.247, 7.68, 11.219], [2.006, 3.444, 6.372], [3.273, 7.648, 10.406], [9.753, 10.49, 5.841], [1.272, 7.04, 8.068], [1.558, 1.63, 16.28], [5.799, 8.831, 5.914], [5.489, 4.795, 12.235], [2.869, 7.014, 5.886], [2.315, 3.076, 11.457], [7.788, 0.97, 8.964], [6.238, 1.427, 8.753], [0.658, 9.84, 6.337], [7.658, 4.392, 10.601], [2.009, 0.063, 5.782], [10.326, 6.346, 10.148], [0.725, 9.852, 7.946], [7.906, 0.524, 10.505], [3.14, 0.682, 12.135], [3.978, 0.544, 7.57], [3.627, 3.347, 6.195], [9.855, 7.67, 11.008], [1.425, 0.759, 10.121], [5.976, 8.555, 7.507], [4.214, 4.76, 5.596], [7.401, 4.099, 7.706], [10.468, 7.545, 12.478], [10.342, 4.433, 15.85], [3.871, 1.746, 9.825], [7.963, 0.884, 14.75], [1.084, 5.94, 9.223], [7.06, 0.694, 11.896], [1.824, 6.114, 13.577], [1.126, 9.778, 9.514], [9.394, 0.515, 15.502], [4.566, 9.791, 5.431], [4.319, 6.324, 6.091], [6.584, 0.044, 15.023], [2.471, 6.202, 10.136], [6.897, 4.434, 23.121], [9.484, 2.681, 24.219], [4.234, 9.684, 24.212], [2.629, 4.398, 19.118], [9.487, 9.681, 24.217], [8.338, 0.935, 24.645], [5.488, 6.182, 22.636], [2.766, 6.183, 22.832], [1.65, 4.434, 23.123], [5.222, 6.183, 20.492], [4.064, 4.453, 20.699], [10.429, 2.688, 20.551], [9.484, 6.18, 24.219], [5.528, 4.437, 24.596], [6.993, 1.187, 17.482], [1.331, 6.082, 18.97], [0.278, 7.936, 24.585], [9.175, 6.108, 18.838], [4.066, 0.869, 20.838], [1.651, 7.934, 23.116], [3.71, 2.573, 19.064], [8.336, 4.434, 24.647], [4.277, 1.886, 16.386], [0.277, 4.43, 24.593], [7.799, 2.464, 15.23], [1.132, 2.63, 18.932], [2.622, 7.739, 19.083], [2.569, 0.949, 19.41], [6.588, 1.006, 20.88], [6.9, 7.929, 23.117], [6.642, 6.196, 19.056], [2.764, 2.686, 22.836], [6.257, 3.213, 18.9], [2.756, 3.963, 17.08], [9.385, 7.899, 20.651], [0.239, 2.676, 22.637], [5.136, 2.73, 20.55], [8.018, 6.18, 22.825], [6.617, 7.952, 20.981], [5.485, 2.692, 22.636], [6.901, 0.934, 23.117], [2.763, 9.685, 22.824], [10.46, 9.711, 20.458], [5.527, 0.936, 24.584], [7.928, 7.902, 19.2], [5.148, 9.625, 20.554], [8.338, 7.927, 24.645], [3.839, 6.127, 18.877], [8.013, 2.686, 22.831], [3.087, 7.938, 24.642], [1.109, 10.077, 18.747], [4.234, 2.686, 24.222], [1.397, 8.0, 20.794], [1.648, 0.934, 23.118], [2.083, 8.093, 17.187], [3.087, 0.932, 24.643], [1.767, 8.876, 13.88], [0.236, 9.685, 22.632], [5.528, 7.934, 24.588], [7.854, 4.516, 19.338], [7.832, 0.834, 19.305], [3.087, 4.437, 24.652], [4.236, 6.184, 24.221], [0.022, 6.151, 20.485], [5.486, 9.68, 22.629], [6.457, 9.57, 18.99], [1.373, 0.925, 21.009], [6.615, 4.446, 21.027], [0.243, 6.179, 22.638], [1.381, 4.381, 20.932], [0.278, 0.929, 24.591], [8.01, 9.681, 22.835], [3.883, 9.65, 13.456], [6.404, 7.329, 12.252], [8.985, 9.75, 19.011], [3.409, 9.999, 15.566], [3.644, 7.801, 11.952], [9.071, 6.257, 16.256], [1.166, 9.639, 16.177], [6.108, 9.855, 12.16], [6.064, 3.296, 16.601], [9.363, 0.943, 20.804], [5.395, 10.069, 16.904], [6.285, 2.197, 11.751], [5.683, 7.912, 16.457], [3.101, 4.524, 12.914], [4.081, 7.927, 20.621], [9.344, 4.434, 20.745], [0.089, 7.565, 15.135], [4.961, 7.488, 14.003], [8.339, 7.966, 17.205], [8.946, 2.61, 18.945], [3.772, 9.791, 18.81], [9.826, 2.613, 16.705], [8.019, 4.325, 17.201], [7.315, 6.867, 14.38]]}, "structure_after_r2SCAN": {"cell_angstrom": [10.5, 10.5, 30.0], "elements": "Si O Si O O Si Si O Si O O O O Si O Si O O O O Si O Si O O Si Si Si O O O O Si O O Si O O O Si O O O Si O Si O O O O O O O Si Si O O O O O O O Si Si Si O Si O O Si O O Hf Hf Hf Hf Hf O O O Hf Hf O Hf Hf O O O O O O Hf O O O O O O Hf Hf O Hf O O O O O O Hf O O O Hf O Hf O Hf Hf O O O O O Hf O Hf O O O O O Hf Hf O Hf Hf O O O O O O O O Th Th O O O Th Th O Th O Th O O Th O O O O O O O Th O O", "tags": "111100101001000000000101111000010101001010100010101100110001111111110011222122222111221121121212111112121112121222121121221212121221122121112122111111111111111111111111", "positions_angstrom": [[6.933, 4.728, 9.129], [8.135, 0.787, 13.1], [2.704, 1.677, 10.914], [2.926, 3.149, 14.603], [0.617, 8.298, 5.839], [5.634, 7.336, 8.52], [5.618, 6.719, 15.059], [6.863, 6.361, 8.969], [2.714, 2.718, 16.183], [8.092, 10.269, 7.915], [0.619, 5.64, 5.975], [4.879, 7.686, 9.902], [3.835, 1.949, 5.349], [0.667, 4.243, 6.805], [4.625, 6.351, 7.694], [8.202, 0.136, 6.321], [4.425, 3.103, 7.59], [7.179, 9.641, 5.509], [0.771, 4.534, 8.403], [8.822, 2.155, 8.55], [4.677, 1.736, 8.429], [5.567, 4.024, 9.722], [8.435, 2.931, 7.183], [2.575, 8.93, 9.566], [5.104, 5.188, 15.198], [0.893, 7.489, 13.792], [6.286, 3.726, 11.206], [1.352, 7.004, 6.435], [7.817, 1.752, 6.198], [5.42, 7.312, 5.347], [9.778, 3.491, 6.483], [10.568, 9.052, 10.34], [3.579, 0.453, 5.992], [8.325, 7.774, 11.115], [2.006, 3.444, 6.372], [3.243, 7.673, 10.326], [9.753, 10.49, 5.841], [1.272, 7.04, 8.068], [1.439, 1.672, 16.332], [5.799, 8.831, 5.914], [5.619, 4.817, 12.218], [2.869, 7.014, 5.886], [2.494, 3.171, 11.546], [7.788, 0.97, 8.964], [6.238, 1.427, 8.753], [0.658, 9.84, 6.337], [7.718, 4.376, 10.563], [2.009, 0.063, 5.782], [10.35, 6.366, 10.128], [0.725, 9.852, 7.946], [7.938, 0.512, 10.492], [3.148, 0.696, 12.113], [3.978, 0.544, 7.57], [3.627, 3.347, 6.195], [9.937, 7.705, 10.985], [1.499, 0.84, 10.089], [5.976, 8.555, 7.507], [4.214, 4.76, 5.596], [7.401, 4.099, 7.706], [10.46, 7.476, 12.476], [10.135, 4.573, 15.962], [3.918, 1.776, 9.834], [7.917, 0.875, 14.739], [1.102, 5.935, 9.214], [7.081, 0.664, 11.881], [1.803, 6.153, 13.738], [1.215, 9.848, 9.498], [9.33, 0.532, 15.522], [4.566, 9.791, 5.431], [4.319, 6.324, 6.091], [6.544, 0.016, 14.984], [2.51, 6.201, 10.05], [6.591, 4.598, 23.046], [9.178, 2.845, 24.144], [3.928, 9.847, 24.137], [2.38, 4.655, 19.048], [9.18, 9.844, 24.142], [8.031, 1.098, 24.57], [5.182, 6.346, 22.561], [2.46, 6.347, 22.756], [1.344, 4.598, 23.048], [4.911, 6.39, 20.427], [3.773, 4.664, 20.648], [10.116, 2.835, 20.468], [9.177, 6.344, 24.143], [5.222, 4.6, 24.52], [6.76, 1.271, 17.411], [1.027, 6.315, 18.876], [-0.029, 8.1, 24.51], [8.883, 6.266, 18.776], [3.762, 1.022, 20.778], [1.344, 8.098, 23.04], [3.319, 2.783, 19.112], [8.03, 4.598, 24.572], [4.108, 1.92, 16.563], [-0.029, 4.593, 24.518], [7.705, 2.46, 15.166], [0.74, 2.663, 18.793], [2.296, 7.995, 19.041], [2.32, 1.083, 19.338], [6.287, 1.167, 20.789], [6.593, 8.093, 23.042], [6.348, 6.373, 19.012], [2.457, 2.85, 22.76], [5.916, 3.378, 18.788], [2.531, 4.066, 17.046], [9.089, 8.042, 20.61], [-0.067, 2.84, 22.562], [4.825, 2.923, 20.479], [7.712, 6.344, 22.75], [6.307, 8.12, 20.916], [5.178, 2.856, 22.561], [6.594, 1.098, 23.042], [2.457, 9.848, 22.749], [10.197, 9.828, 20.418], [5.22, 1.099, 24.509], [7.651, 8.048, 19.163], [4.878, 9.811, 20.481], [8.031, 8.091, 24.57], [3.552, 6.335, 18.823], [7.706, 2.849, 22.755], [2.781, 8.101, 24.567], [0.994, 9.968, 18.793], [3.928, 2.849, 24.146], [1.087, 8.118, 20.801], [1.342, 1.097, 23.042], [2.032, 8.225, 17.087], [2.781, 1.096, 24.568], [1.712, 8.902, 13.852], [-0.07, 9.849, 22.556], [5.222, 8.098, 24.513], [7.527, 4.673, 19.265], [7.577, 0.952, 19.254], [2.78, 4.601, 24.577], [3.929, 6.348, 24.146], [-0.266, 6.299, 20.425], [5.18, 9.843, 22.554], [6.239, 9.694, 18.943], [1.082, 1.074, 20.913], [6.312, 4.583, 20.944], [-0.064, 6.343, 22.563], [1.077, 4.535, 20.798], [-0.029, 1.093, 24.516], [7.704, 9.845, 22.76], [3.88, 9.593, 13.344], [6.553, 7.245, 12.181], [8.777, 9.893, 18.936], [3.397, 10.095, 15.426], [3.373, 7.868, 11.879], [8.9, 6.426, 16.327], [1.145, 9.742, 16.03], [6.115, 9.843, 12.093], [5.922, 3.282, 16.506], [9.068, 1.087, 20.744], [5.276, 9.999, 16.831], [6.344, 2.191, 11.739], [5.328, 7.797, 16.187], [3.253, 4.648, 13.142], [3.764, 8.148, 20.543], [9.031, 4.587, 20.663], [-0.047, 7.679, 15.11], [4.913, 7.334, 13.685], [7.904, 8.11, 17.158], [8.61, 2.77, 18.88], [3.608, 10.013, 18.684], [9.704, 2.701, 16.733], [7.678, 4.538, 17.1], [7.179, 6.698, 14.406]]}, "run_times": ["melt and quench of 2 cells with the learned potential PET-MAD, 64 runs (168 atoms): 2,776 to 5,001 s each on 4 vCPUs (AMD EPYC, Intel Xeon).", "r²SCAN relaxation, 127 runs (168 atoms): 162 to 802 s each on 16 vCPUs (AMD EPYC, Intel Xeon).", "HSE06 single point, 4 runs (168 atoms): 509 to 933 s each on 16 vCPUs (AMD EPYC, Intel Xeon)."]}